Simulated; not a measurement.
{"formula": "Gd2CF2", "space_group": "P-3m1", "property": "magnetic ordering temperature, exchange couplings and magnons", "method": {"name": "r²SCAN fit to collinear orders' energies, with a classical Monte Carlo", "program": "The DFT code and UppASD 6.0.2", "known_error": "Our tests had too few crystals with such spins to give its error."}, "notes": ["The couplings are from the energies of collinear orders, with the relaxed crystal held. 22 runs were made, in cells of up to 20 atoms. The k-meshes have 30 to 144 points.", "The magnons are from linear spin-wave theory without anisotropy.", "The Curie–Weiss temperature is much rougher than an ordering temperature, and can have the wrong sign where couplings compete.", "A coupling's neighbours are the number of such pairs that an atom of its first site has, on average.", "The model lacks the coupling between spins two steps apart along a row of neighbours that repeats every 3.72 Å. Where other fits of ours had such a coupling, it made 23 of 149 otherwise stable orders unstable, so a spiral isn't ruled out for the crystal.", "With the same couplings, quantum spins S would have mean-field and Curie–Weiss temperatures (S + 1)/S times as large as these classical ones.", "The model leaves out the spins' dipolar energy, which matters where they order at a few kelvin.", "The remaining notes are on the crystal's structure and ground state.", "The gap in r²SCAN is typically 20 to 30% too narrow, by our tests.", "r²SCAN can choose the wrong magnetic order, or give one to a crystal that really has none."], "caution": "Some of these results are doubtful; see the notes after them.", "structure": {"cell": {"a": 3.723, "c": 6.435}, "sites": [["Gd", "2d", "1/3", "2/3", 0.2146], ["C", "1a", 0, 0, 0], ["F", "2d", "1/3", "2/3", 0.6128]], "relaxed_in": "r²SCAN", "starting_structure": "a calculated one from the Materials Project"}, "values": {"neel_temperature_K": 16, "mean_field_temperature_K": 33, "curie_weiss_temperature_K": -2.6, "model_keeps_the_order": true, "magnon_bandwidth_meV": 3.9, "fastest_magnon_speed_km_per_s": 0.73, "slowest_magnon_speed_km_per_s": 0.23, "mean_spins_with_what_they_induce_μB": {"Gd": 7.0}, "chief_couplings": [{"pair": "Gd–Gd", "distance_Å": 3.5, "neighbours": 3, "spins": "33% opposed", "J_meV": 2.13}, {"pair": "Gd–Gd", "distance_Å": 3.72, "neighbours": 6, "spins": "67% opposed", "J_meV": -0.34}, {"pair": "Gd–Gd", "distance_Å": 4.26, "neighbours": 3, "spins": "33% opposed", "J_meV": 0.16}, {"pair": "Gd–Gd", "distance_Å": 5.11, "neighbours": 3, "spins": "opposed", "J_meV": -1.83}]}, "ground_state": {"method": "r²SCAN", "program": "dft", "energy_above_hull_meV_per_atom": 0, "magnetic_order": "antiferromagnetic"}, "notes_on_the_results": {"notes": ["They are fitted to E = −Σ J e·e over pairs of unit vectors, so a positive J favours parallel spins. There are 7 couplings, out to 6.4 Å, which take in those of longer bonds. Of the couplings, 3 are too small to tell from none, and taken as none. The fit misses the energies by 0.08 meV per spin, where those energies span 7.8 meV per spin. So large a misfit could hide weak couplings that matter, so the results are rough.", "All of one atom's couplings add up to: Gd +8.47 meV. In such a sum each counts as positive where it favours this order. In the model, parallel spins lie 4.6 meV per spin above this order, with the structure held.", "In the model this order is stable against every small turn, so no spiral, canting or other order lies lower."]}, "run_times": {"this_property": ["r²SCAN single point, 22 runs (spin-polarised): from 8 s (10 atoms, 54 k-points) to 33 s (20 atoms, 36 k-points) on 4 vCPUs (AMD EPYC), summing to 5.2 min.", "UppASD, classical Heisenberg Monte Carlo temperature scan with the model's ground state and spin waves (4 spins and 30 couplings per cell, supercells of some thousands of spins): 24 s on 16 vCPUs (AMD EPYC).", "Together these used 27 vCPU-minutes."]}}